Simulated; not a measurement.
{"formula": "BaFe2S3", "space_group": "Pm", "property": "electric field gradients and quadrupole couplings", "method": {"name": "r²SCAN", "program": "dft", "known_error": "In our tests on 74 crystals, none a known magnet or with a U, 83 quadrupole couplings lay typically 10% from the measured ones, but small ones can be far off, and in four salts with nearly degenerate d orbitals Fe's Mössbauer splittings were mostly 1.6 to 3 times too large."}, "notes": ["The gradients are for atoms at rest. Vzz is the tensor's principal value of largest size. A coupling is the size of eQVzz/h, for the isotope's tabulated quadrupole moment Q (Stone, IAEA, INDC(NDS)-0833, 2021). A site's number counts its element's sites in the structure's order.", "The gradients are those of the magnetic state, whose order, uneven filling of the orbitals or slight distortion can give a site a gradient or an asymmetry that the structure's symmetry forbids. Where it makes a site's atoms differ, the largest is given. An NQR line leaves out the hyperfine field of that order, which would split it.", "The remaining notes are on the crystal's structure and ground state.", "The crystal's structure is within 0.1 Å of space group Amm2.", "r²SCAN can choose the wrong magnetic order, or give one to a crystal that really has none."], "caution": "Some of these results are doubtful; see the notes after them.", "structure": {"cell": {"a": 7.309, "b": 5.24, "c": 7.313, "beta": 105.92}, "sites": [["Ba", "1a", 0, 0, 0], ["Ba", "1b", 0.3865, 0.5, 0.6122], ["Fe", "2c", 0.5439, 0.2397, 0.1594], ["Fe", "2c", 0.8381, 0.2395, 0.4553], ["S", "1a", 0.1015, 0, 0.4759], ["S", "1a", 0.5257, 0, 0.8967], ["S", "1a", 0.5584, 0, 0.4381], ["S", "1b", 0.2881, 0.5, 0.1327], ["S", "1b", 0.8056, 0.5, 0.1939], ["S", "1b", 0.8637, 0.5, 0.7105]], "relaxed_in": "r²SCAN", "starting_structure": "a measured one from the Crystallography Open Database"}, "values": {"sites": {"Ba1": {"Vzz_1e21_V_per_m2": 4.96, "asymmetry": 0.24, "isotope": "137Ba", "quadrupole_coupling_size_MHz": 28.3, "highest_NQR_line_MHz": 14.3}, "Ba2": {"Vzz_1e21_V_per_m2": -6.32, "asymmetry": 0.67, "isotope": "137Ba", "quadrupole_coupling_size_MHz": 36.1, "highest_NQR_line_MHz": 19.3}, "Fe1": {"Vzz_1e21_V_per_m2": 5.13, "asymmetry": 0.7}, "Fe2": {"Vzz_1e21_V_per_m2": 5.14, "asymmetry": 0.69}, "S1": {"Vzz_1e21_V_per_m2": 1.49, "asymmetry": 0.1, "Vzz_axis": "along a", "isotope": "33S", "quadrupole_coupling_size_MHz": 2.5, "highest_NQR_line_MHz": 1.25}, "S2": {"Vzz_1e21_V_per_m2": 1.34, "asymmetry": 0.15, "Vzz_axis": "along c", "isotope": "33S", "quadrupole_coupling_size_MHz": 2.25, "highest_NQR_line_MHz": 1.13}, "S3": {"Vzz_1e21_V_per_m2": -0.65, "asymmetry": 0.57, "Vzz_axis": "along b", "isotope": "33S", "quadrupole_coupling_size_MHz": 1.1, "highest_NQR_line_MHz": 0.577}, "S4": {"Vzz_1e21_V_per_m2": -3.42, "asymmetry": 0.1, "Vzz_axis": "at 88° to its shortest bond (to Fe)", "isotope": "33S", "quadrupole_coupling_size_MHz": 5.73, "highest_NQR_line_MHz": 2.87}, "S5": {"Vzz_1e21_V_per_m2": 1.79, "asymmetry": 0.84, "Vzz_axis": "along b", "isotope": "33S", "quadrupole_coupling_size_MHz": 3.0, "highest_NQR_line_MHz": 1.67}, "S6": {"Vzz_1e21_V_per_m2": -3.46, "asymmetry": 0.1, "Vzz_axis": "at 88° to its shortest bond (to Fe)", "isotope": "33S", "quadrupole_coupling_size_MHz": 5.8, "highest_NQR_line_MHz": 2.91}}}, "ground_state": {"method": "r²SCAN", "program": "dft", "energy_above_hull_meV_per_atom": 0, "magnetic_order": "antiferromagnetic"}, "notes_on_the_results": {"notes": ["By Löwdin's projections, S4's p orbital along the axis of Vzz holds 1.69 electrons, and the two across it 1.60 each on average; S5's p orbital along the axis of Vzz holds 1.57 electrons, and the two across it 1.60 each on average; S6's p orbital along the axis of Vzz holds 1.69 electrons, and the two across it 1.60 each on average. These counts move charge from anions to cations, so they compare only between sites with like neighbours, and to about 0.03 electron. So small an imbalance says little about the gradient.", "Where the asymmetry is near 1, Vzz's sign and axis say little.", "The remaining notes are on the crystal's structure and ground state.", "The crystal's relaxation began in space group Cmcm with 12 atoms in the primitive cell, and didn't keep that symmetry.", "Without a U, the gap in r²SCAN of a compound with moments on an open d shell can be several times too narrow."]}, "run_times": {"this_property": ["r²SCAN single point with electric field gradients (24 atoms, 90 k-points, spin-polarised): 38 s on 16 vCPUs (AMD EPYC).", "r²SCAN single point (24 atoms, 90 k-points, spin-polarised): 36 s on 16 vCPUs (AMD EPYC).", "Together these used 20 vCPU-minutes."]}}